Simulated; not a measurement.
{"formula": "NbCoRhZn", "space_group": "F-43m", "property": "relaxed structure and formation energy", "method": {"name": "r²SCAN", "program": "dft", "known_error": "On magnetic metals in our tests, it missed measured formation enthalpies by 0.08 eV per atom and volumes by 2% on average. Its competing phases and elements may have used any of our builds. Put on one zero, their energies agreed within 0.13 meV per atom in nine of ten, but about one magnetic run in fifty ended in another state."}, "notes": ["A learned potential took the relaxation's first steps, and DFT finished it. No distortion of lower symmetry was looked for, except any that an order of spins or orbitals brings, so the crystal may be unstable against one.", "The hull is built from a list of measured and predicted phases of these elements, in the same method. Most of those were relaxed by a learned potential and then loosely by DFT, which in a few left the potential's cell as it was.", "In our tests the cohesive energies of 22 transition metals missed by 0.4 eV per atom on average, and a compound carries its elements' errors in proportion.", "The states at the Fermi level are averaged over about 0.1 eV.", "Our list of phases has no other structure of this formula, so none was compared.", "r²SCAN puts the magnetic metals Cr, Fe and Co too low in energy beside many of their compounds, so one that has been made can seem unstable, most of all where that element is among its competing phases. In our tests, the formation energies of CoSb, Co₂P, Zr₂Co, HfCo₂, FeGe, FeSi and Cr₃Si lay about 0.1 to 0.2 eV per atom above measured ones, but those of Pt's alloys with Cr or Fe (CrPt₃, FePt, FePt₃ and Fe₃Pt) lay about as far below.", "r²SCAN can give a metal moments that are too large, or that the real one lacks, and can choose the wrong order."], "structure": {"cell": {"a": 6.062}, "sites": [["Nb", "4a", 0, 0, 0], ["Co", "4c", 0.25, 0.25, 0.25], ["Rh", "4d", 0.75, 0.75, 0.75], ["Zn", "4b", 0.5, 0.5, 0.5]], "relaxed_in": "r²SCAN", "before_relaxation": {"source": "a calculated one from the Open Quantum Materials Database", "space_group": "F-43m", "cell": {"a": 6.092}, "sites": [["Nb", "4a", 0, 0, 0], ["Co", "4c", 0.25, 0.25, 0.25], ["Rh", "4d", 0.75, 0.75, 0.75], ["Zn", "4b", 0.5, 0.5, 0.5]]}}, "values": {"formation_energy_eV_per_atom": -0.364, "energy_above_hull_meV_per_atom": 25, "cohesive_energy_eV_per_atom": 4.88, "band_gap_eV": 0.0, "states_at_fermi_level_per_eV_per_atom": 0.41, "unenhanced_sommerfeld_coefficient_mJ_per_K2_per_mol_of_atoms": 0.96, "density_g_per_cm3": 9.54, "volume_Å3_per_atom": 13.93, "magnetic_order": "antiferromagnetic", "kind_of_order_is_decided_in_this_method": true, "net_moment_μB_per_formula_unit": 0.0, "dimensions_of_bonding": 3, "is_polar": false, "nearest_neighbours_Å": {"Co–Zn": 2.63, "Nb–Co": 2.63, "Nb–Rh": 2.63}, "neighbours": {"Nb": "4 Co at 2.63 Å, 4 Rh at 2.63 Å and 6 Zn at 3.03 Å", "Co": "4 Nb at 2.63 Å, 4 Zn at 2.63 Å and 6 Rh at 3.03 Å", "Rh": "4 Nb at 2.63 Å, 4 Zn at 2.63 Å and 6 Co at 3.03 Å", "Zn": "4 Co at 2.63 Å, 4 Rh at 2.63 Å and 6 Nb at 3.03 Å"}, "lowest_mixture_of_other_formulas": [{"formula": "NbCo2Zn", "space_group": "Fm-3m", "share_of_atoms": 0.5, "formation_energy_eV_per_atom": -0.182, "structure_is_from": "the Materials Project"}, {"formula": "NbRh2Zn", "space_group": "I4/mmm", "share_of_atoms": 0.5, "formation_energy_eV_per_atom": -0.595, "structure_is_from": "OQMD"}], "energy_above_that_mixture_meV_per_atom": 25}, "notes_on_the_results": {"notes": ["The formation energy is relative to bcc Nb, ferromagnetic fcc Co (lower in r²SCAN than its usual form), fcc Rh and hcp Zn."]}, "run_times": {"relaxation_and_ground_state": ["The learned potential PET-OMat, first guess at the structure, which DFT may not use (4 atoms): 8 s on 4 vCPUs (AMD EPYC).", "r²SCAN single point, 7 runs: from 7 s (4 atoms, 8×8×8 k-mesh, light settings) to 87 s (8 atoms, 768 k-points, spin-polarised) on 4 vCPUs (Intel Xeon), summing to 3.6 min.", "r²SCAN relaxation (4 atoms, 9×9×9 k-mesh, spin-polarised, 5 steps): 15 s on 4 vCPUs (Intel Xeon).", "r²SCAN relaxation (4 atoms, 16×16×16 k-mesh, spin-polarised, 4 steps): 13 s on 16 vCPUs (Intel Xeon).", "r²SCAN single point with band energies (8 atoms, 768 k-points, bands at 193 k-points, spin-polarised): 42 s on 16 vCPUs (Intel Xeon).", "Together these used 31 vCPU-minutes."]}}